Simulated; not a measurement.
{"formula": "Sr2Ca5Sn3N2", "space_group": "Cmmm", "property": "electric field gradients and quadrupole couplings", "method": {"name": "r²SCAN", "program": "dft", "known_error": "In our tests on 74 crystals, 83 quadrupole couplings of various elements lay typically 10% from the measured ones, and within 25% four times in five, though small ones can be far off."}, "notes": ["The gradients are for atoms at rest. Vzz is the tensor's principal value of largest size. A coupling is the size of eQVzz/h, for the isotope's tabulated quadrupole moment Q (Stone, IAEA, INDC(NDS)-0833, 2021). A site's number counts its element's sites in the structure's order.", "Spin–orbit coupling is left out, which can move the gradients at and beside Sn. In our tests it moved some heavy elements' by next to nothing, and Bi's in Bi₂Se₃ by over half."], "caution": "Some of these results are doubtful; see the notes after them.", "structure": {"cell": {"a": 4.863, "b": 25.144, "c": 5.018}, "sites": [["Sr", "4i", 0, 0.1955, 0], ["Ca", "2a", 0, 0, 0], ["Ca", "4i", 0, 0.4072, 0], ["Ca", "4j", 0, 0.0897, 0.5], ["Sn", "2c", 0.5, 0, 0.5], ["Sn", "4j", 0, 0.2909, 0.5], ["N", "4i", 0, 0.0981, 0]], "relaxed_in": "r²SCAN", "starting_structure": "a calculated one from the Open Quantum Materials Database"}, "values": {"sites": {"Sr": {"Vzz_1e21_V_per_m2": -8.22, "asymmetry": 0.09, "isotope": "87Sr", "quadrupole_coupling_size_MHz": 60.6, "highest_NQR_line_MHz": 10.1}, "Ca1": {"Vzz_1e21_V_per_m2": -7.44, "asymmetry": 0.01, "isotope": "43Ca", "quadrupole_coupling_size_MHz": 7.34, "highest_NQR_line_MHz": 1.57}, "Ca2": {"Vzz_1e21_V_per_m2": -9.1, "asymmetry": 0.06, "isotope": "43Ca", "quadrupole_coupling_size_MHz": 8.98, "highest_NQR_line_MHz": 1.92}, "Ca3": {"Vzz_1e21_V_per_m2": -7.2, "asymmetry": 0.19, "isotope": "43Ca", "quadrupole_coupling_size_MHz": 7.1, "highest_NQR_line_MHz": 1.52}, "Sn1": {"Vzz_1e21_V_per_m2": 3.98, "asymmetry": 0.91}, "Sn2": {"Vzz_1e21_V_per_m2": -30.6, "asymmetry": 0.24}, "N": {"Vzz_1e21_V_per_m2": 1.29, "asymmetry": 0.65, "Vzz_axis": "along c (towards a neighbouring Ca)", "isotope": "14N", "quadrupole_coupling_size_MHz": 0.636, "highest_NQR_line_MHz": 0.58}}}, "ground_state": {"method": "r²SCAN", "program": "dft", "energy_above_hull_meV_per_atom": 6, "magnetic_order": "none"}, "notes_on_the_results": {"notes": ["By Löwdin's projections, N's p orbital along the axis of Vzz holds 1.42 electrons, and the two across it 1.46 each on average. These counts move charge from anions to cations, so they compare only between sites with like neighbours, and to about 0.03 electron. In our tests an imbalance of under 0.2 electron followed the gradient poorly.", "At Sr, Ca1, Ca2, Ca3, Sn1 and Sn2, a coarser mesh of k-points may change the gradient by up to a quarter, or by 0.04 × 10²¹ V/m² where it is small.", "Where the asymmetry is near 1, Vzz's sign and axis say little."]}, "run_times": {"this_property": ["r²SCAN single point with electric field gradients (12 atoms, 640 k-points): 16 s on 16 vCPUs (AMD EPYC).", "r²SCAN single point with electric field gradients (12 atoms, 280 k-points): 33 s on 4 vCPUs (AMD EPYC).", "r²SCAN single point (12 atoms, 280 k-points): 66 s on 4 vCPUs (Intel Xeon).", "Together these used 11 vCPU-minutes."]}}